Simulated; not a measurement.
{"formula": "Ba3Sc2O5F2", "space_group": "I4/mmm", "property": "surface energy and band edges", "of": {"face": "(1 0 0)", "termination": "Ba3Sc2O5F2, with Ba3Sc2O5F2 at 2.08 Å beneath it as cut"}, "method": {"name": "r²SCAN on a slab, with HSE06 for the band edges that are marked so", "program": "dft", "known_error": "In our tests on ten faces, ionisation energies were on average 0.4 eV off in HSE06 and 0.8 in r²SCAN, and up to 1.1 and 1.7 too low (MgO), and seven faces' affinities 0.3 and 0.4 eV off on average, and up to 0.9 and 1.2; the surface energy is untested."}, "notes": ["The band edges are the crystal's own, and leave out the face's states in the gap.", "The cut breaks 13.0 Ba–O (2.65 to 3.06 Å), 8.7 Ba–F (2.99 Å) and 4.3 Sc–O (2.09 Å) bonds per nm², for the two new faces together.", "The slab is bare and stoichiometric. A learned potential (PET-OMat) chose its cut and starting positions, from which r²SCAN relaxed it, with its middle held. A reconstruction may have been missed.", "The remaining notes are on the crystal's structure and ground state.", "The gap in r²SCAN is typically 20 to 30% too narrow, by our tests."], "caution": "Some of these results are doubtful; see the notes after them.", "values": {"surface_energy_J_per_m2": 0.91, "ionisation_energy_eV": 4.2, "electron_affinity_eV": -0.25, "ionisation_energy_hse06_eV": 4.84, "electron_affinity_hse06_eV": -0.64, "gap_at_face_eV": 2.96, "filled_surface_states_above_valence_top_eV": 0.22, "empty_surface_states_below_conduction_bottom_eV": 1.26, "tensile_surface_stress_averaged_over_directions_N_per_m": 1.1, "outer_atoms_move_out_from_slab_middle_A": {"Ba": {"least": -0.25, "greatest": -0.01}, "Sc": -0.11, "O": {"least": -0.2, "greatest": 0.03}, "F": -0.51}}, "structure": {"cell": {"a": 4.154, "c": 22.146}, "sites": [["Ba", "2a", 0, 0, 0], ["Ba", "4e", 0, 0, 0.1755], ["Sc", "4e", 0, 0, 0.4097], ["O", "2b", 0, 0, 0.5], ["O", "8g", 0, 0.5, 0.1014], ["F", "4e", 0, 0, 0.2998]], "relaxed_in": "r²SCAN", "starting_structure": "a calculated one, made by putting other elements into a structure from the Materials Project or the Crystallography Open Database and relaxing it with the learned potential PET-OMat", "slab": {"atoms": 96, "thickness_A": 16.6, "surface_cell": {"a": 4.15, "b": 22.15, "gamma": 90.0}}}, "ground_state": {"method": "r²SCAN", "program": "dft", "energy_above_hull_meV_per_atom": 0, "magnetic_order": "none"}, "notes_on_the_results": {"notes": ["The lowest of the face's empty states lies only 1.01 eV under the vacuum level, and so may reach well outside the face."]}, "run_times": {"this_property": ["The learned potential PET-OMat, first guess at the structure, which DFT may not use (12 atoms): 15 s on 4 vCPUs (AMD EPYC).", "The learned potential PET-OMat, screening and relaxations of candidate slabs, 2 runs (at most 128 atoms): 52 s (1 face) and 5.4 min (13 faces) on 16 vCPUs (AMD EPYC).", "r²SCAN relaxation in a fixed cell, 2 runs (16 k-points, cell with vacuum): 16 s (12 atoms, 6 steps) and 19 s (24 atoms, 2 steps) on 4 vCPUs (AMD EPYC).", "r²SCAN relaxation in a fixed cell, 2 runs (4 k-points, cell with vacuum): 20 s (60 atoms, 6 steps) and 42 s (96 atoms, 5 steps) on 16 vCPUs (AMD EPYC).", "r²SCAN single point, 6 runs: from 7 s (12 atoms, 9 k-points, cell with vacuum) to 31 s (60 atoms, 3 k-points, cell with vacuum) on 4 vCPUs (AMD EPYC), summing to 85 s.", "r²SCAN single point, 2 runs (5 k-points, cell with vacuum): 16 s (60 atoms) and 29 s (96 atoms) on 16 vCPUs (AMD EPYC).", "r²SCAN single point with band energies, 2 runs (cell with vacuum): 15 s (24 atoms, 25 k-points, bands at 23 k-points) and 68 s (96 atoms, 5 k-points, bands at 15 k-points) on 16 vCPUs (AMD EPYC).", "r²SCAN single point with band energies, 2 runs (12 atoms, bands at 1 k-point): 6 s (25 k-points) and 6 s (49 k-points) on 4 vCPUs (AMD EPYC).", "HSE06 single point with band energies (12 atoms, 25 k-points, bands at 2 k-points): 5 s on 16 vCPUs (AMD EPYC).", "HSE06 single point, 2 runs (cell with vacuum): 10 s (12 atoms, 9 k-points) and 58 s (60 atoms, 3 k-points) on 16 vCPUs (AMD EPYC).", "Together these used 3.0 vCPU-hours.", "These runs were for 2 cuts of its faces together."]}}